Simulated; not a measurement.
{"formula": "Y2SnGe2", "space_group": "Cmmm", "property": "orbital make-up of the electronic states", "method": {"name": "r²SCAN, with Löwdin's projections of the states", "program": "our DFT code", "known_error": "In our tests on 61 crystals, our DFT code and VASP agreed within 0.05 eV on a centre and 1 point on a share nine times in ten, but another choice of orbitals often changes a share by 10 to 60% of itself, and typically moves a centre by 0.1 eV, or by 0.3 for an early metal's d and 0.7 for a metal's p."}, "notes": ["Our DFT code projects the states on free atoms' orbitals, made orthogonal by Löwdin's method, and our own script averages over energy, so counts and shares are approximate.", "A shell's centre is the mean energy of the middle 80% of its filled states, over all its element's atoms, and its marks are the means around their 10% and 90% points. Its count includes its share of the bonds, so a formally empty shell has one too.", "Energies are from the Fermi level, and states are counted down to −17 eV. A shell may have gaps between its marks, so its centre is a mean and needn't be a level. Weight in a distant band can pull a mark far out, and the centre too.", "Densities of states are of both spins, and are converged to about 5%, except beside narrow peaks and in dips. Those at the Fermi level are averaged over about 0.1 eV, so beside a steep edge they take in its tail.", "The rest of the states lies in shells that aren't named, such as most elements' outer s, or in no orbital, as between the atoms. Most metals' empty p shells aren't projected on, so their neighbours' counts and shares take in part of that weight.", "The d shell of Y is wide enough to take in part of the neighbours' states, so its weight in the filled states and at the Fermi level can be too high.", "These states are calculated without spin–orbit coupling, which would split Sn 5p."], "structure": {"cell": {"a": 3.911, "b": 14.65, "c": 4.12}, "sites": [["Y", "4i", 0, 0.1341, 0], ["Sn", "2c", 0.5, 0, 0.5], ["Ge", "4j", 0, 0.3061, 0.5]], "relaxed_in": "r²SCAN", "starting_structure": "a calculated one from the Alexandria database"}, "values": {"filled_shells": {"Y 4d": {"electrons_per_atom": 2.1, "centre_eV": -2.54, "lower_mark_eV": -8.0, "upper_mark_eV": -0.4}, "Sn 5s": {"electrons_per_atom": 1.5, "centre_eV": -7.08, "lower_mark_eV": -9.5, "upper_mark_eV": -1.9}, "Sn 5p": {"electrons_per_atom": 2.7, "centre_eV": -2.65, "lower_mark_eV": -6.3, "upper_mark_eV": -0.6}, "Ge 4s": {"electrons_per_atom": 1.3, "centre_eV": -9.1, "lower_mark_eV": -11.5, "upper_mark_eV": -3.8}, "Ge 4p": {"electrons_per_atom": 2.9, "centre_eV": -3.53, "lower_mark_eV": -7.9, "upper_mark_eV": -1.3}}, "states_at_the_fermi_level_per_eV_per_atom": 0.46, "mean_states_per_eV_per_atom_in_ranges_from_the_fermi_level": {"−1.5 to 0 eV": 0.41, "−0.3 to 0 eV": 0.47, "0 to 0.3 eV": 0.44, "0 to 1.5 eV": 0.57}, "shares_at_the_fermi_level_percent": {"Y 4d": 47, "Sn 5p": 23, "Ge 4p": 18, "Ge 4s": 4, "Sn 5s": 4, "the rest": 5}, "states_at_the_fermi_level_per_eV_per_atom_of_its_element": {"Y 4d": 0.54, "Sn 5s": 0.081, "Sn 5p": 0.52, "Ge 4s": 0.042, "Ge 4p": 0.21}}, "ground_state": {"method": "r²SCAN", "program": "our DFT code", "energy_above_hull_meV_per_atom": 82, "magnetic_order": "none"}, "notes_on_the_results": {"notes": ["Within 1.5 eV of the Fermi level the density of states, per eV and atom and averaged over about 0.1 eV, is highest (0.78) at the upper end of that range. Within 1.5 eV of the Fermi level it is lowest (0.35) at −1.30 eV."]}, "run_times": {"this_property": ["Our DFT code, r²SCAN single point with density of states (5 atoms, 9×9×9 k-mesh, 4,624-point k-mesh for the density of states): 21 s on 16 vCPUs (AMD EPYC)."]}}